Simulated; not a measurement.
{"formula": "Cs2AgMgF6", "space_group": "P4/mmm", "property": "refractive index and optical absorption", "method": {"name": "r²SCAN by independent particles, moved to HSE06's gap, without excitons, local fields, phonons or spin–orbit coupling", "program": "dft", "known_error": "We have no test on magnets, and in our tests on 54 other crystals with direct gaps over 1.2 eV, it missed the refractive index measured below the gap by 3% on average."}, "notes": ["The onsets share the error of HSE06's gap. We have no test on such magnets, and in our tests on 44 magnetic insulators of 3d metals HSE06 missed the measured gap by 0.7 eV on average.", "The remaining notes are on the crystal's structure and ground state.", "r²SCAN can choose the wrong magnetic order, or give one to a crystal that really has none."], "caution": "Some of these results are doubtful; see the notes after them.", "values": {"refractive_index_at_long_wavelengths": 2.15, "electronic_permittivity": 4.79, "refractive_index_at_589_nm": 2.72, "refractive_index_at_589_nm_by_polarisation": {"across c": 3.27, "along c": 1.62}, "birefringence_at_long_wavelengths": 0.853, "birefringence_at_589_nm": 1.648, "abbe_number": null, "onset_of_direct_absorption_at_1_per_μm_eV": 1.9, "onset_above_band_gap_eV": 0.01, "onset_of_direct_absorption_at_10_per_μm_eV": 1.92, "direct_absorption_at_589_nm_per_μm": 35, "efficiency_of_an_ideal_solar_cell_0.5_μm_thick_by_direct_absorption_percent": 24.9}, "structure": {"cell": {"a": 4.227, "c": 9.037}, "sites": [["Cs", "2g", 0, 0, 0.2607], ["Ag", "1c", 0.5, 0.5, 0], ["Mg", "1d", 0.5, 0.5, 0.5], ["F", "2e", 0, 0.5, 0.5], ["F", "2f", 0, 0.5, 0], ["F", "2h", 0.5, 0.5, 0.2795]], "relaxed_in": "r²SCAN", "starting_structure": "a calculated one, made by putting other elements into a structure from the Materials Project or the Crystallography Open Database and relaxing it with the learned potential PET-OMat"}, "ground_state": {"method": "r²SCAN", "program": "dft", "energy_above_hull_meV_per_atom": 33, "magnetic_order": "antiferromagnetic"}, "notes_on_the_results": {"notes": ["Every transition is moved up by 1.54 eV, which makes the least direct gap 1.90 eV, as in HSE06. That is also its band gap.", "The transition across r²SCAN's least direct gap is forbidden or nearly so: its Kane energy 2|p|²/m is under 0.01 eV. No transition at that point up to 3.0 eV higher has a mean Kane energy of 1 eV. But absorption is strong just above that gap, so the transition across the least direct gap doesn't describe the edge.", "Some polarisation reaches 1 per μm at 1.90 eV, and at 2.63 eV all of them do, a spread of 0.73 eV. By axis, it is first reached at 1.90 eV across c and 2.63 eV along c.", "Up to 9 eV, the mean ε₂, smoothed by 0.1 eV, has peaks of 9.9 at 2.1 eV, 7.8 at 2.7 eV, 0.25 at 6.2 eV and 0.43 at 8.7 eV.", "Light of 589 nm lies above the direct gap, so the index there is the real part of a complex one, which we haven't tested and which can change fast with the wavelength. The mean index doesn't rise from 656 nm to 486, where it is 3.61 and 2.24, so it has no Abbe number.", "The mean indices, the absorption, its onsets and the efficiency are from n and k averaged over the three principal polarisations, whose permittivities are the eigenvalues of the complex tensor. The electronic permittivity is the mean of those eigenvalues in the static limit, and so needn't be the mean index squared. At 589 nm the three polarisations have indices of 1.62, 3.27 and 3.27, and coefficients 4πk/λ of 0.02, 52 and 52 per μm. Where the polarisations differ much, a real film or powder can be far from their mean, depending on its grains' size and orientation.", "Sunlight (AM1.5G) offers 17.0 mA/cm² above the band gap of 1.90 eV, of which a film 500 nm thick on a mirror, with no reflection at its front, absorbs 16.9. With only the radiative loss of a perfect absorber with that gap, a film's efficiency would be 24.9%. That is as uncertain as the absorption near the edge.", "The shift exceeds the gap that it corrects, so the strength of the absorption near the edge is uncertain. Where that absorption is strong, the index is uncertain too, even at long wavelengths. In a magnet one shift for all transitions is crude, and those within an ion's own shell, which colour many such crystals, are missing.", "The remaining notes are on the crystal's structure and ground state.", "Without a U, the gap in r²SCAN of a compound with moments on an open d shell can be several times too narrow."]}, "run_times": {"this_property": ["HSE06 single point with band energies (20 atoms, 32 k-points, bands at 1 k-point, spin-polarised): 37 s on 16 vCPUs (Intel Xeon).", "r²SCAN single point with independent-particle optics (20 atoms, 288 k-points, 144-point k-mesh for the optics, 156 bands, k·p interpolation between the k-points, spin-polarised): 68 s on 16 vCPUs (Intel Xeon).", "r²SCAN single point with independent-particle optics (20 atoms, 288 k-points, 1 k-point for the optics, 24 empty bands, spin-polarised): 76 s on 16 vCPUs (Intel Xeon).", "Together these used 48 vCPU-minutes."]}}